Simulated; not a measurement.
{"formula": "TlYO3", "space_group": "R-3", "property": "effective masses", "method": {"name": "r²SCAN without spin–orbit coupling or phonons, as the bare bands' conductivity masses, averaged over each edge's carriers at 300 K", "program": "The DFT code and BoltzTraP2 26.3.1", "known_error": "We have no test on bands as narrow as its holes', whose masses depend strongly on the functional, and whose real carriers often hop as small polarons, while in our tests the electrons' masses of 12 semiconductors were 8% off HSE06's."}, "notes": ["A carrier's mass is the harmonic mean over directions.", "The distance to the next band is the least at one k-point, among the states within 0.1 eV of the edge.", "Coordinates of k are in the reciprocal axes of the conventional cell.", "The remaining notes are on the crystal's structure and ground state.", "The gap in r²SCAN is typically 20 to 30% too narrow, by our tests."], "structure": {"cell": {"a": 5.795, "c": 14.94}, "sites": [["Tl", "6c", 0, 0, 0.1385], ["Y", "6c", 0, 0, 0.3579], ["O", "18f", 0.0002, 0.2942, 0.2511]], "relaxed_in": "r²SCAN", "starting_structure": "a calculated one from the Open Quantum Materials Database"}, "values": {"electron_mass_mₑ": 0.41, "electron_masses_by_direction_mₑ": {"in the ab plane": 0.43, "along c": 0.37}, "electron_density_of_states_mass_mₑ": 0.4, "effective_density_of_conduction_states_at_300_K_per_cm3": 6.2e+18, "conduction_bottom_at": "Γ", "distance_to_the_next_conduction_band_eV": 2.29, "hole_mass_mₑ": 3.2, "hole_masses_by_direction_mₑ": {"in the ab plane": 3.1, "along c": 3.3}, "hole_density_of_states_mass_mₑ": 12, "effective_density_of_valence_states_at_300_K_per_cm3": 1.1e+21, "valence_top_at": "near k = (0.53, −0.42, 0.1)", "distance_to_the_next_valence_band_eV": 0.0}, "ground_state": {"method": "r²SCAN", "program": "dft", "energy_above_hull_meV_per_atom": 52, "magnetic_order": "none"}, "run_times": {"this_property": ["r²SCAN single point with band energies, 3 runs (10 atoms, 4×4×4 k-mesh): from 4 s (bands at 1 k-point) to 10 s (bands at 3 k-points) on 4 vCPUs (Intel Xeon), summing to 22 s.", "r²SCAN single point with band energies, 4 runs (10 atoms, 4×4×4 k-mesh): from 4 s (bands at 298 k-points) to 11 s (bands at 320 k-points) on 16 vCPUs, summing to 28 s.", "BoltzTraP2, band interpolation and Boltzmann transport (10 atoms, 6 bands, 592 irreducible k-points): 48 s on 4 vCPUs (Intel Xeon).", "Together these used 12 vCPU-minutes."]}}